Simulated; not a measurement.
{"molecule": "SeOBr", "what": "The cross section and rate for the ionisation of bromooxoselenium by electrons, with its polarisability, in the gas", "formula": "BrOSe", "about": "Each species is calculated as one molecule in vacuum, in its lowest form found. Molecules are chosen to fill series, and some have never been made.", "series": ["The ions of MOBr, in the gas", "The ions of Se(O)X, in the gas", "The ions of SeOₙBr, in the gas", "The ions of SeOBrₙ, in the gas"], "method": {"structure": "The lowest form found of the neutral, a doublet, from starts that the learned potential OrbMol-v2 proposed. It was relaxed in ωB97X-D3(BJ), in PySCF.", "cross_section": "The binary-encounter-Bethe (BEB) model of Kim and Rudd (Phys. Rev. A 50, 3954), a formula with no fitted constant, on the binding and kinetic energies of Hartree–Fock orbitals from PySCF 2.15.1. Those are in def2-TZVP. The level with the largest share (80%) of the orbital that ωB97X-D3(BJ)'s ion lacks is moved to ωB97M-V's vertical ionisation energy, as is any that lies above that, and the others keep Hartree–Fock's energies, which are often too deep. The rates depend strongly on those levels, so they're rougher than the peak. It's the total over all the ions that a collision gives, but leaves out excitation followed by autoionisation. Orbitals of like energies are listed together. Atoms beyond Ne have that basis uncontracted, and SBKJC core potentials, after Huo and Kim (Chem. Phys. Lett. 319, 576). Ionisation from those cores is left out.", "on_G₀W₀'s_levels": "The same sum, on ωB97X-D3(BJ)'s orbitals in that basis, with their binding energies from PySCF's G₀W₀ (density-fitted, by analytic continuation), and with no level moved. Each estimates a band of the photoelectron spectrum, without spin–orbit coupling, though beyond about 20 eV a real band often breaks up into satellites. Levels that DFT puts deeper than 40 eV only keep DFT's energies, and are marked so. A level's make-up is Löwdin's, in the free atoms' orbitals. Each spin has levels of its own, which only roughly stand for the ion's multiplets.", "dipole_and_polarisability": "ωB97M-V without its VV10 term, in PySCF, with all electrons in x2c-TZVPPall and diffuse functions. The polarisability is the electronic part alone, from the dipole in small static fields."}, "checks_against_measurements": ["On 13 measured peak cross sections of main-group molecules (etchants, CO2 and halides of Si, Ga, Ge and Sn), BEB on Hartree–Fock's levels is off by a mean of 1.54 Å² (20.6%), and it misses the limits that were set beforehand (20% in values, 50% in their differences, and 85% of those with the right sign). Its mean signed error is -9.8%, and its largest is 3.71 Å². Its differences between related molecules are 38% off, and 10 of the 11 that are clearly not zero have the right sign. On those 13, BEB on G₀W₀'s levels is off by 22.7%, and misses the limits too. On 7 more (alcohols, oxides of nitrogen and C2H2), which are too few to judge, the two are off by 12.5% and 20.6%, or 16.1% and 19.5% with a rough value for SiMe4.", "The rates, and the cross sections away from the peak, aren't checked.", "On 240 measured photoelectron bands up to 20 eV, of 50 small closed-shell molecules with no metal (matched in order), G₀W₀ is off by a mean of 0.24 eV (1.6%) and at most 1.0 eV, which passes the limit of 3% that was set beforehand. On 58 measured first bands of closed shells, many with heavy atoms, G₀W₀ is off by a mean of 0.15 eV (1.3%) and at most 0.5 eV, which passes the limit of 3% that was set beforehand. Radicals' aren't checked.", "On 16 measured polarisabilities (of hydrides, halides, three metallocenes and OsO4), ωB97M-V is off by a mean of 0.31 Å³ (3.6%), which passes the limit of 6% that was set beforehand, as do its trends. It had no case like this one, so this counts as unchecked."], "vertical_ionisation_energy_eV": {"ωB97M-V": 9.56, "PBE0-D3(BJ)": 9.55, "r²SCAN-D4": 9.4, "B2GP-PLYP-D3(BJ)": 9.26, "CCSD(T)": 9.27}, "Hartree–Fock_orbitals_[binding_eV,kinetic_eV,electrons]": [[10.2, 24.3, 1, "moved to the ionisation energy"], [11.0, 24.1, 1], [11.9, 20.4, 2], [12.2, 33.9, 1], [12.6, 30.9, 1], [13.0, 21.0, 1], [13.1, 18.8, 1], [15.6, 43.6, 1], [16.3, 40.6, 1], [16.6, 49.4, 1], [17.1, 46.5, 1], [18.5, 58.6, 1], [23.2, 31.6, 1], [24.5, 27.7, 1], [29.1, 15.2, 2], [36.0, 60.5, 1], [38.7, 70.6, 1], [561.4, 794.6, 2]], "BEB_cross_section_Å²": {"10 eV": 0.0371, "12 eV": 0.287, "15 eV": 1.42, "20 eV": 3.39, "30 eV": 6.02, "50 eV": 8.1, "70 eV": 8.47, "100 eV": 8.15, "200 eV": 6.37, "500 eV": 3.69, "1000 eV": 2.22}, "its_peak": {"eV": 70, "Å²": 8.47}, "BEB_rate_coefficient_for_Maxwellian_electrons_m³_per_s": {"kT = 2 eV": {"value": 2.1e-16, "with_the_methods'_highest_and_lowest_ionisation_energies": [2.1e-16, 2.3e-16]}, "kT = 3 eV": {"value": 1.8e-15, "with_the_methods'_highest_and_lowest_ionisation_energies": [1.8e-15, 1.9e-15]}, "kT = 5 eV": {"value": 1.2e-14, "with_the_methods'_highest_and_lowest_ionisation_energies": [1.2e-14, 1.2e-14]}, "kT = 10 eV": {"value": 6.1e-14, "with_the_methods'_highest_and_lowest_ionisation_energies": [6.1e-14, 6.2e-14]}}, "on_G₀W₀'s_levels": {"G₀W₀_levels_[binding_eV,kinetic_eV,electrons,make-up]": [[9.5, 32.8, 1, "53% Se 4p, 24% Br 4p"], [11.1, 26.2, 1, "77% Br 4p, 20% O 2p"], [11.1, 44.8, 1, "55% O 2p, 34% Br 4p"], [11.3, 21.5, 1, "89% Br 4p"], [11.4, 33.0, 2, "62% Br 4p, 29% O 2p"], [11.8, 27.5, 1, "72% Br 4p, 20% O 2p"], [13.0, 29.2, 1, "44% Se 4p, 37% O 2p"], [14.1, 41.4, 1, "50% O 2p, 31% Se 4p"], [14.5, 41.4, 2, "54% O 2p, 35% Se 4p"], [14.9, 36.7, 2, "40% O 2p, 26% Se 4p"], [20.7, 31.4, 1, "50% Se 4s"], [21.5, 29.9, 1, "50% Se 4s"], [25.2, 17.1, 2, "76% Br 4s"], [30.6, 58.6, 1, "62% O 2s, 22% Se 4s"], [31.5, 61.6, 1, "64% O 2s, 21% Se 4s"], [523.9, 793.9, 2, "100% O 1s", "DFT's"]], "BEB_cross_section_Å²": {"10 eV": 0.0329, "12 eV": 0.372, "15 eV": 1.61, "20 eV": 3.84, "30 eV": 6.74, "50 eV": 9.02, "70 eV": 9.42, "100 eV": 9.06, "200 eV": 7.06, "500 eV": 4.09, "1000 eV": 2.46}, "its_peak": {"eV": 70, "Å²": 9.42}, "BEB_rate_coefficient_for_Maxwellian_electrons_m³_per_s": {"kT = 2 eV": 2.5e-16, "kT = 3 eV": 2.1e-15, "kT = 5 eV": 1.4e-14, "kT = 10 eV": 6.9e-14}, "agreement": "Its first level, at 9.54 eV, is within 1% of ωB97M-V's vertical ionisation energy without its spin–orbit shift. Its peak is 11% above that on Hartree–Fock's levels, and its rate at kT = 3 eV is 15% above theirs."}, "in_ωB97M-V": {"dipole_moment_D": 2.31, "mean_polarisability_Å³": 8.14}, "atoms_in_ωB97X-D3(BJ)_Å": "Se 0.000 0.000 0.000; O -0.533 -0.209 1.515; Br 1.942 -1.260 -0.193", "run_times": ["ωB97X-D3(BJ) relaxations of a neutral species, with its vibrations, and its single points in four functionals and with spin–orbit coupling, and its ions at that structure, its Hartree–Fock orbitals and its dipole in small fields, in PySCF (3 atoms): 188 s on 4 vCPUs (AMD EPYC).", "ωB97X-D3(BJ) single points of a neutral and its cation, with the neutral's Hartree–Fock orbitals and G0W0 levels, in PySCF (3 atoms): 55 s on 4 vCPUs (AMD EPYC)."]}